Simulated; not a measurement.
{"formula": "SrF2", "space_group": "Fm-3m", "property": "the optical frequencies, with the atoms that move in each", "method": {"name": "lattice dynamics at Γ, starting from the crystal as relaxed in LDA", "program": "our DFT code", "run_in": "LDA", "as_run": ["Our DFT code calculated the vibrations at Γ by perturbation theory in LDA, for the relaxed crystal."], "in_general": "The harmonic frequencies at the zone centre of the primitive cell are calculated in the ground state's own method and magnetic order, for a metal or an insulator. They leave out the longitudinal shift, anharmonicity and the rest of the zone, so they can't show that a crystal is stable. Against 15 or more crystals' measurements, r²SCAN's and HSE06's highest frequency was typically 2 or 3% off, more if soft. Our DFT code gives the force constants, or VASP the forces on displaced atoms, from which our own scripts take them. The scripts impose the crystal's symmetry and the acoustic sum rule, and find the modes."}, "notes": ["Our DFT code calculated the vibrations at Γ by perturbation theory in LDA, for the relaxed crystal."], "structure": {"cell": {"a": 5.664}, "sites": [["Sr", "4a", 0, 0, 0], ["F", "8c", 0.25, 0.25, 0.25]], "relaxed_in": "LDA", "starting_structure": "a measured one from the Crystallography Open Database"}, "values": {"lowest_optical_vibration_at_Γ_in_cm⁻¹": 236, "highest_vibration_at_Γ_without_the_longitudinal_shift_in_cm⁻¹": 300}, "notes_on_the_results": {"notes": ["Optical vibrations at Γ in cm⁻¹, each with the element that has the largest share of its kinetic energy: 236 (×3, 70% F), 300 (×3, 100% F). In a polar crystal these are the transverse frequencies.", "Each element's frequency in cm⁻¹, if one of its atoms moved in every primitive cell, all in step, with the other atoms held, as a root mean square over sites and directions: Sr 130 and F 254. The root mean square of all the frequencies at Γ, with the three acoustic ones as zero, is 221 cm⁻¹."]}, "run_times": {"this_calculation": ["Our DFT code, LDA DFPT Γ-point phonons with their ground state (3 atoms, 6×6×6 k-mesh): 3 s on 4 vCPUs (Intel Xeon)."]}}